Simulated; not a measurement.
{"what": "the O 1s and Ga 2p XPS lines at a defect", "defect": "interstitial H", "place": "4.0 Å into the β-Ga₂O₃ from interface 2, β-Ga₂O₃(-201) over amorphous Al₂O₃", "stack": "amorphous Al₂O₃ on β-Ga₂O₃(-201)", "series": ["XPS lines: interstitial H in a stack of amorphous Al₂O₃ on β-Ga₂O₃(-201), by its depth at interface 2, β-Ga₂O₃(-201) over amorphous Al₂O₃"], "model": "The clean cell has 270 atoms and is 10.6 × 10.6 Å in the plane. It repeats 14 Å of β-Ga₂O₃ and 11 Å of amorphous Al₂O₃, with no vacuum. The periodic stack has 14 Å of β-Ga₂O₃(-201), at its own lattice, and 11 Å of amorphous Al₂O₃, with two abrupt interfaces and no hydrogen. The glass was melted and quenched between the crystal's faces, with springs to keep the crystal whole, on the learned potential NEP89, and then annealed on the learned potential PET-MAD, while a restraint kept the layers from polarising along the normal. This one was chosen from 8 that r²SCAN relaxed, by their energies, gaps, built-in fields and odd coordinations. r²SCAN aged it by keeping whichever of 350 local disturbances lowered it, and relaxed its atoms and its period. It keeps a mean in-plane tension of 4 GPa, the interfaces' own included. It is one model of many possible local structures. The Al₂O₃ has partly ordered, following the crystal, with its O in five planes, so it is no true glass, though its band edges are taken as the glass's.", "method": "XPS binding energies by ΔSCF in VASP 6.6.1, with plane waves to 420 eV and PAW potentials, in the screened hybrid HSE06, the meta-GGA r²SCAN and the GGA PBEsol, each self-consistent. A binding energy is the total energy with one core electron taken from one atom, less the ground state's, with the atoms held. The valence electrons relax about the hole. The hole is spherical and has no spin, and the other core electrons are frozen, so there are no multiplets, spin–orbit splittings, satellites or widths. The structures were relaxed beforehand in our DFT code's HSE06. The runs have the one k-point (¼, ¼, ¼). The electron leaves the cell, and the hole's periodic images are removed by this study's own solution of Komsa and Pasquarello's model, with the layers' calculated optical permittivities. That leaves a lone hole at its nearest interface, with the thick layer on each side going on for ever, and with any layer of under 8.5 Å between them as it is. No layer has free carriers. The defect has the lowest form that a search found near its site, from starts that were built by rule or proposed by learned potentials. It's named as it was built, and its bonds show what it became. Only a few of the added and near atoms have a hole. Most near ones were picked for a bond to an added atom or for the largest change of their potential in our DFT code, so they aren't typical. Each charge has the spin that a search for lower electronic states found in our DFT code, and keeps it with the hole. Of the charges that stayed at the defect, those given are up to three that HSE06 has lowest as the Fermi level crosses the upper half of the gap of β-Ga₂O₃, with the one at its top, and the neutral one of a bare O vacancy. None under −4 was tried, and those over +4 only for some impurities and added protons. The defect's own images are removed by that model too, with static permittivities, and its cell is lined up with the clean stack at the far atoms. The PAW files are Al_GW, Ga_d, H and O. VASP's warning from BRMIX comes once, as a charged cell's run starts from neutral atoms' densities, and is harmless there. Where mixing didn't settle, a run went on by direct minimisation, and any error from FEXCP is that first try's.", "known_errors": "Against measurements, this study's HSE06 values (r²SCAN's at metals) were off on average by 0.32 eV (28.4%) in 55 shifts of atoms at interfaces or defects (with the right sign in 50 of the 51 of 0.3 eV or more), 0.33 eV (12.1%) in 16 shifts between layers (with the right sign in 16 of the 16 of 0.3 eV or more) and 0.42 eV (42% of a typical shift of 1 eV) in 38 lines counted from another element's or from a metal's Fermi level. Our marks are 25% with nine right signs in ten for each of the first two groups, and 0.5 eV for the third. By those, the first misses. Without GeO₂'s values, whose miss led us to change Ge's PAW file, the first group was 0.29 eV (26.6%) off, and the first misses. 49 more measured values have no calculated one. A measured peak's assignment to a bonding is itself often inferred, and some were measured on another shell, as Ga's and Ge's 3d. Of the shifts in the first two groups, O's 12 were 0.50 eV (32.1%) off; Ga's 6 were 0.39 eV (55%) off, too small. As a test of the frozen core, HSE06's shifts between gas molecules were set against all-electron ΔSCF in PySCF: O 1s was, on average over 15 shifts, 0.02 eV (1%) off; Ga 2p was, on average over 2 shifts, 0.08 eV (5%) too large. In r²SCAN, a cell of twice the area moved six shifts in three clean stacks by up to 0.04 eV (4% of a shift of 1 eV), and a 4 × 4 mesh of k-points by up to 0.01. A shift between two layers includes this model's interface dipole. Its error can only be judged from the band offsets, which have the functional's own error too. In our DFT code's HSE06 its barrier for holes from β-Ga₂O₃ into amorphous Al₂O₃, as a mean over its interfaces, is 0.77 eV (14% of the latter layer's calculated gap) under the median of 3 laboratories' measurements, which span 0.8 eV. Over this study's defects the size checks average 0.02, 0.03 and 0.07 eV at charges 0, ±1 and ±2 (about 9, 3 and 6% of the initial-state changes), though far-reaching forms have none. At ±3 and ±4, where few have one, the correction for the defect's images averages 0.4 eV (25%). No higher charge has one, so those are the least sure. ", "conventions": "A shift is positive where the binding energy is higher, and counts from a layer's mean line in the clean stack: O 1s and Ga 2p from that of the β-Ga₂O₃. A mean line is that of the layer's regular inner atoms, with their mean initial state and the mean screening of up to three of them. A shift's initial-state part is that of the core's Kohn–Sham level in the ground state, and its final-state part is the rest, which comes from how the hole is screened. Each binding energy is calculated as a difference from the same line in a gas, and put on an absolute scale by the measured O 1s at 539.9 eV in H₂O (as given in Huang, J. Chem. Theory Comput., 20, 7990, 2024). A shift uses no measured value. The valence edge of β-Ga₂O₃ is its bulk's, at the layer's middle in the clean stack, in each functional's own bands, and a crystal's includes spin–orbit coupling. Its distance from this cell's last filled level is our DFT code's, with r²SCAN's for PBEsol. A measurement from the Fermi level is higher by that level's height over the edge. An IAO charge is an atom's charge in our DFT code's intrinsic atomic orbitals, in HSE06, without the hole. Atoms keep their numbers in the clean stack. A depth counts from the plane that divides two layers, which an interface's own atoms can lie on either side of. Interface 1 is β-Ga₂O₃(-201) under amorphous Al₂O₃. Interface 2 is β-Ga₂O₃(-201) over amorphous Al₂O₃. Added atoms follow the last. A change is an atom's binding energy with the defect, less its own in the clean stack. Places in Å count from the defect's centre, with z across the layers. A size check is what a cell of twice the area, relaxed again, would add to a line's initial-state part, going by the potential at that atom in our DFT code's HSE06. The values don't include it.", "mean_lines_of_the_clean_stack": [{"line": "Ga 2p", "layer": "β-Ga₂O₃", "inner_atoms": 30, "of_which_a_hole_counts_in_the_mean": 1, "shift_eV": "the zero", "Ga 2p binding energy from the valence edge of β-Ga₂O₃, less that of gaseous GaCl₃ from the vacuum, eV": {"HSE06": -11.45, "r²SCAN": -10.65, "PBEsol": -10.38}, "standard_deviation_of_their_initial_state_shifts_in_PBEsol_eV": 0.08, "slope_of_the_layer's_initial_state_shifts_along_z_in_PBEsol_eV_per_nm": -0.03, "part of the line that is screening by the other layers, in the continuum model, eV": 0.02}, {"line": "O 1s", "layer": "β-Ga₂O₃", "inner_atoms": 60, "of_which_a_hole_counts_in_the_mean": 3, "shift_eV": "the zero", "O 1s binding energy from the valence edge of β-Ga₂O₃, eV": {"HSE06": 527.69, "r²SCAN": 528.56, "PBEsol": 528.88}, "standard_deviation_of_their_initial_state_shifts_in_PBEsol_eV": 0.21, "slope_of_the_layer's_initial_state_shifts_along_z_in_PBEsol_eV_per_nm": -0.03, "part of the line that is screening by the other layers, in the continuum model, eV": 0.02}, {"line": "O 1s", "layer": "amorphous Al₂O₃", "inner_atoms": 42, "of_which_a_hole_counts_in_the_mean": 3, "shift_eV": {"HSE06": 0.06, "r²SCAN": 0.11, "PBEsol": 0.1}, "O 1s binding energy from the valence edge of β-Ga₂O₃, eV": {"HSE06": 527.76, "r²SCAN": 528.67, "PBEsol": 528.99}, "standard_deviation_of_their_initial_state_shifts_in_PBEsol_eV": 0.45, "slope_of_the_layer's_initial_state_shifts_along_z_in_PBEsol_eV_per_nm": -0.06, "part of the line that is screening by the other layers, in the continuum model, eV": -0.04}], "the_same_atoms_in_the_clean_stack": [{"atom": "O102", "place": "3.1 Å into the β-Ga₂O₃ from interface 2", "bonds_angstrom": {"Ga19": 1.851, "Ga13": 1.958, "Ga12": 1.961}, "bond_angles_degrees": [100, 123, 124], "iao_charge": -0.77, "O 1s shift, eV": {"HSE06": -0.31, "r²SCAN": -0.31, "PBEsol": -0.29}, "parts_of_PBEsol's_shift_eV": {"initial_state": -0.36, "final_state": 0.07}}, {"atom": "Ga19", "place": "4.0 Å into the β-Ga₂O₃ from interface 2", "bonds_angstrom": {"O94": 1.844, "O100": 1.849, "O102": 1.851, "O68": 1.914}, "iao_charge": 1.14, "Ga 2p shift, eV": {"HSE06": -0.07, "r²SCAN": -0.06, "PBEsol": -0.04}, "parts_of_PBEsol's_shift_eV": {"initial_state": 0.08, "final_state": -0.12}}], "with_the_defect": [{"charge": "+1", "net_spin_moment_mu_B": 0, "Fermi levels at which our DFT code's HSE06 has it lowest of the charges that stayed at the defect, in eV over the valence edge of β-Ga₂O₃ where that layer comes nearest, in a gap of 4.19 eV": [0.0, 4.19], "place": "4.0 Å into the β-Ga₂O₃ from interface 2", "new_bonds_angstrom": {"O102–H271": 0.96}, "atoms_with_a_hole": [{"atom": "O102", "which": "bonded to the added H", "place": "3.2 Å into the β-Ga₂O₃ from interface 2", "bonds_angstrom": {"H271": 0.963, "Ga19": 1.95, "Ga13": 2.183, "Ga12": 2.223}, "iao_charge": -0.66, "O 1s shift, eV": {"HSE06": 2.33, "r²SCAN": 2.3, "PBEsol": 2.09}, "parts_of_PBEsol's_shift_eV": {"initial_state": 1.55, "final_state": 0.54}, "change_eV": {"HSE06": 2.64, "r²SCAN": 2.61, "PBEsol": 2.37}, "parts_of_PBEsol's_change_eV": {"initial_state": 1.91, "final_state": 0.46}, "size_check_eV": 0.0}, {"atom": "Ga19", "which": "2.4 Å from the defect's centre", "place": "4.0 Å into the β-Ga₂O₃ from interface 2", "bonds_angstrom": {"O94": 1.814, "O100": 1.816, "O68": 1.862, "O102": 1.95}, "iao_charge": 1.16, "Ga 2p shift, eV": {"HSE06": 0.67, "r²SCAN": 0.67, "PBEsol": 0.62}, "parts_of_PBEsol's_shift_eV": {"initial_state": 0.74, "final_state": -0.12}, "change_eV": {"HSE06": 0.74, "r²SCAN": 0.73, "PBEsol": 0.66}, "parts_of_PBEsol's_change_eV": {"initial_state": 0.66, "final_state": 0.0}, "size_check_eV": -0.01}], "near_atoms_angstrom": {"H271": [0.0, 0.0, 0.0], "O102": [-0.52, 0.3, -0.76], "O74": [1.0, 0.82, 1.93], "Ga19": [-1.77, 1.56, 0.04], "O118": [2.25, -0.46, -0.6], "Ga12": [1.15, 0.83, -2.13], "O72": [-1.15, -1.26, 1.95], "Ga22": [2.22, -0.37, 1.28], "O113": [0.09, -2.54, -0.64], "Ga13": [-1.08, -1.42, -1.99], "Ga23": [0.0, -2.49, 1.25], "O107": [1.7, 2.26, -0.89], "O68": [-1.74, 1.52, 1.9], "Ga28": [-0.54, 0.27, 2.99], "O127": [0.76, -1.03, -2.79], "O82": [1.7, -2.05, 1.77], "Ga7": [1.87, -2.2, -1.48]}, "PBEsol's initial-state changes of the near atoms' lines, with no hole, eV": {"O102 1s": 1.91, "O74 1s": 0.41, "Ga19 2p": 0.66, "O118 1s": 0.36, "Ga12 2p": 0.65, "O72 1s": 0.34, "Ga22 2p": 0.35, "O113 1s": 0.4, "Ga13 2p": 0.63, "Ga23 2p": 0.34, "O107 1s": 0.37, "O68 1s": 0.38, "Ga28 2p": 0.32, "O127 1s": 0.64, "O82 1s": 0.32, "Ga7 2p": 0.35}}], "agreement_of_the_functionals_on_the_changes": {"margin": 0.1, "all methods": {"on_each_atom's_sign": {"agree": 2, "disagree": 0}, "on_each_pair's_order": {"agree": 1, "disagree": 0}}, "r²SCAN against HSE06": {"on_each_atom's_sign": {"agree": 2, "disagree": 0}, "on_each_pair's_order": {"agree": 1, "disagree": 0}, "mean_difference": -0.02, "mean_absolute_difference_as_percent_of_the_mean_size": 1.2, "mean_absolute_difference_in_changes_between_atoms_as_percent_of_their_mean_size": 1.1}, "PBEsol against HSE06": {"on_each_atom's_sign": {"agree": 2, "disagree": 0}, "on_each_pair's_order": {"agree": 1, "disagree": 0}, "mean_difference": -0.175, "mean_absolute_difference_as_percent_of_the_mean_size": 10.4, "mean_absolute_difference_in_changes_between_atoms_as_percent_of_their_mean_size": 10.0}}, "median minutes for one hole on 32 CPUs, with each functional starting from the last one's orbitals": {"PBEsol": 5.0, "r²SCAN": 5.6, "HSE06": 38.1}, "run_times": ["single points of the ground state in VASP, in PBEsol, then r²SCAN, then HSE06, 2 runs (270 to 271 atoms): 5,055 to 5,207 s each on 32 vCPUs (AMD EPYC, Intel Xeon).", "single points with a core hole in VASP, in PBEsol, then r²SCAN, then HSE06, 11 runs (270 to 271 atoms): 2,154 to 3,781 s each on 32 vCPUs (AMD EPYC, Intel Xeon)."]}